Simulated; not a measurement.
{"formula": "Ti6VSn", "space_group": "Amm2", "property": "magnetic ground state among collinear orders", "method": {"name": "r²SCAN", "program": "dft", "known_error": "On metals of V to Ni other than oxides and halides in our tests, it told rightly whether a magnet has a net moment or is an antiferromagnet in 82 of 96, made strong magnets' net moments 14% too large on average, and gave moments to 13 of 22 that have no magnetic order. Its competing phases and elements may have used any of our builds. Put on one zero, their energies agreed within 0.13 meV per atom in nine of ten, but about one magnetic run in fifty ended in another state."}, "notes": ["The moments are spins alone, and a site's is that within a sphere whose radius is about 0.4 of its atom's shortest bond.", "A label such as Ti3 counts that element's sites, in the structure's order.", "The values with spin–orbit coupling rest on a further run, with no atom moved and the spins started along c. All the others leave it out.", "The polarisation is averaged over about 0.1 eV.", "Moments that are too large can reverse the polarisation's sign, as they do in iron.", "In our tests r²SCAN made most magnetic metals' net moments too large, a few by over half. A weak moment can be several times too large, and even a large one may not be real."], "caution": "Some of these results are doubtful; see the notes after them.", "structure": {"cell": {"a": 4.721, "b": 5.673, "c": 10.525}, "sites": [["Ti", "2a", 0, 0, 0], ["Ti", "2b", 0.5, 0, 0.3633], ["Ti", "4d", 0, 0.2424, 0.2488], ["Ti", "4e", 0.5, 0.245, 0.1036], ["V", "2a", 0, 0, 0.5136], ["Sn", "2b", 0.5, 0, 0.8477]], "relaxed_in": "r²SCAN", "starting_structure": "a calculated one from the Alexandria database"}, "values": {"magnetic_order": "ferrimagnetic", "kind_of_order_is_decided_in_this_method": false, "net_moment_μB_per_formula_unit": 1.18, "magnetisation_T": 0.098, "site_moments_μB": {"Ti3": 0.57, "Ti1": 0.04, "Ti4": 0.74, "Ti2": 0.47, "V": -2.3, "Sn": -0.04}, "spin_polarisation_at_fermi_level_percent": 34, "with_spin_orbit": {"sizes_of_spin_moments_μB": {"Ti": {"from": 0.0, "to": 0.73}, "V": 2.29}, "net_spin_moment_μB_per_formula_unit": 1.17}, "without_it_on_the_same_k_points": {"sizes_of_spin_moments_μB": {"Ti": {"from": 0.0, "to": 0.73}, "V": 2.29}, "net_spin_moment_μB_per_formula_unit": 1.17}, "list_of_orders_from_another_structure_or_filling": [{"order": "parallel spins on V with Ti opposed", "energy_meV_per_magnetic_atom": 0}, {"order": "spins opposed in none of the V–V pairs at 4.76 Å and 1/3 at 5.85 Å", "energy_meV_per_magnetic_atom": 56}, {"order": "spins opposed in none of the V–V pairs at 4.76 Å and 2/3 at 5.85 Å", "energy_meV_per_magnetic_atom": 90}, {"order": "spins opposed in all of the V–V pairs at 4.76 Å and none at 5.85 Å", "energy_meV_per_magnetic_atom": 205}]}, "ground_state": {"method": "r²SCAN", "program": "dft", "energy_above_hull_meV_per_atom": 67}, "notes_on_the_results": {"notes": ["By their coarse meshes of k-points, the list's energies can be several meV off.", "The runs in the list of orders had another structure, spin state or filling of the orbitals than the ground state, so their energies don't measure the coupling of its spins.", "The crystal's relaxation began in space group P-6m2 with 8 atoms in the primitive cell, and didn't keep that symmetry.", "The magnetic order is undecided, since the lowest states are too close to rank with confidence. One of them has opposed spins and no net moment, and the values are for another.", "This is the lowest state found from seven collinear starts. The list's distances and energies, per V, are from rougher runs with fewer k-points, on the structure to which parallel spins first relaxed. With the two compared states relaxed and with the full k-points, the best other state lies within 0.1 meV per V of it. The best other state turns over less often than the simplest orders do, as with two layers up and two down, or unevenly, as with one spin in four. Against parallel spins, the lowest of the simplest lies at +26 meV per V with the full k-points. The list leaves out further states, from +287 up.", "Parallel spins gain 61 meV per V by a distortion that changes the crystal's symmetry, to which an opposed order led, and the comparison allows for that."]}}